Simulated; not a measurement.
{"formula": "NbO2", "space_group": "Pbca", "property": "band gap", "method": {"name": "HSE06, without phonons or spin–orbit coupling", "program": "dft", "known_error": "In our one test on a magnet of a 4d or 5d metal HSE06's gap was about 2 eV wider than the measured one, and in 44 magnetic insulators of 3d metals it missed by 0.7 eV on average."}, "notes": ["An atomic sphere holds only a third to three quarters of a 4d or 5d ion's spin.", "Coordinates of k are in the reciprocal axes of the conventional cell.", "The remaining notes are on the crystal's structure and ground state.", "Without a U, r²SCAN can turn an insulating oxide or halide with moments into a metal.", "r²SCAN can give a metal moments that are too large, or that the real one lacks, and can choose the wrong order."], "caution": "Some of these results are doubtful; see the notes after them.", "structure": {"cell": {"a": 4.987, "b": 5.348, "c": 9.832}, "sites": [["Nb", "8c", 0.055, 0.1475, 0.1415], ["O", "8c", 0.1827, 0.6515, 0.5302], ["O", "8c", 0.2437, 0.6011, 0.7821]], "relaxed_in": "r²SCAN", "starting_structure": "a calculated one from the Materials Project"}, "values": {"band_gap_eV": 0.33, "gap_type": "direct", "valence_top_at": "Γ", "conduction_bottom_at": "Γ", "least_direct_gap_eV": 0.33, "sizes_of_the_largest_moments_within_atomic_spheres_μB": {"Nb": 0.46}}, "measured": ["Measured on NbO2 (I41/a): band gap 0.88 eV."], "ground_state": {"method": "r²SCAN", "program": "dft", "energy_above_hull_meV_per_atom": 53, "band_gap_eV": 0.0, "magnetic_order": "antiferromagnetic", "kind_of_order_is_decided_in_this_method": false}, "notes_on_the_results": {"notes": ["The valence bands are as high at the zone-boundary point k = (0, 0, 0.5), to within 0.01 eV.", "HSE06 can hold up moments and open a false gap in a compound of a 4d or 5d metal that is really a metal, as many ruthenates and molybdates are.", "The remaining notes are on the crystal's structure and ground state.", "The crystal lies 53 meV per atom above another structure of this formula, one from the Materials Project in space group I4_1/a.", "The magnetic order is undecided, since the lowest states are too close to rank with confidence."]}, "run_times": {"this_property": ["HSE06 single point with band energies, 3 runs (24 atoms, 64 k-points, spin-polarised): from 2.2 min to 2.9 min (both of those: bands at 5 k-points) on 16 vCPUs (AMD EPYC), summing to 7.7 min.", "PBEsol+U single point, 2 runs (24 atoms, 8 k-points, spin-polarised): 10 to 15 s each on 4 vCPUs (AMD EPYC).", "PBEsol+U search for the lowest filling of the orbitals (24 atoms, 8 k-points, spin-polarised, light settings): 69 s on 4 vCPUs (AMD EPYC).", "Together these used 2.2 vCPU-hours."]}}